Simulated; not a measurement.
{"formula": "Ca3Cu2Si3", "space_group": "Cmcm", "property": "electric field gradients and quadrupole couplings", "method": {"name": "r²SCAN", "program": "dft", "known_error": "In our tests on 74 crystals, 83 quadrupole couplings of various elements lay typically 10% from the measured ones, and within 25% four times in five, though small ones can be far off."}, "notes": ["The gradients are for atoms at rest. Vzz is the tensor's principal value of largest size. A coupling is the size of eQVzz/h, for the isotope's tabulated quadrupole moment Q (Stone, IAEA, INDC(NDS)-0833, 2021). A site's number counts its element's sites in the structure's order."], "caution": "Some of these results are doubtful; see the notes after them.", "structure": {"cell": {"a": 4.061, "b": 10.859, "c": 15.161}, "sites": [["Ca", "4c", 0, 0.0591, 0.25], ["Ca", "8f", 0, 0.3529, 0.0957], ["Cu", "8f", 0, 0.3575, 0.6185], ["Si", "4c", 0, 0.7683, 0.25], ["Si", "8f", 0, 0.0747, 0.0546]], "relaxed_in": "r²SCAN", "starting_structure": "a calculated one from the Alexandria database"}, "values": {"sites": {"Ca1": {"Vzz_1e21_V_per_m2": -1.66, "asymmetry": 0.55, "isotope": "43Ca", "quadrupole_coupling_size_MHz": 1.63, "highest_NQR_line_MHz": 0.339}, "Ca2": {"Vzz_1e21_V_per_m2": -1.06, "asymmetry": 0.19, "isotope": "43Ca", "quadrupole_coupling_size_MHz": 1.05, "highest_NQR_line_MHz": 0.224}, "Cu": {"Vzz_1e21_V_per_m2": 7.34, "asymmetry": 0.31, "Vzz_axis": "at 89° to its shortest bond (to Si)", "isotope": "63Cu", "quadrupole_coupling_size_MHz": 39.0, "highest_NQR_line_MHz": 19.8}, "Si1": {"Vzz_1e21_V_per_m2": 4.49, "asymmetry": 0.04}, "Si2": {"Vzz_1e21_V_per_m2": 1.63, "asymmetry": 0.16}}}, "ground_state": {"method": "r²SCAN", "program": "dft", "energy_above_hull_meV_per_atom": 17, "magnetic_order": "none"}, "notes_on_the_results": {"notes": ["By Löwdin's projections, Cu's d orbitals hold 9.71 electrons, and dxy + dx²−y² − (dxz + dyz)/2 − dz² is −0.06, with z along the axis of Vzz. These counts move charge from anions to cations, so they compare only between sites with like neighbours, and to about 0.03 electron. A positive imbalance makes Vzz more positive, but uneven p orbitals, which aren't counted, often outweigh it.", "At Ca1, Ca2, Si1 and Si2, a coarser mesh of k-points may change the gradient by up to a quarter, or by 0.04 × 10²¹ V/m² where it is small."]}, "run_times": {"this_property": ["r²SCAN single point with electric field gradients, 2 runs (16 atoms): 10 s (288 k-points) and 19 s (576 k-points) on 16 vCPUs (AMD EPYC).", "r²SCAN single point (16 atoms, 288 k-points): 19 s on 16 vCPUs (AMD EPYC).", "Together these used 13 vCPU-minutes."]}}